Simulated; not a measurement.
{"formula": "V6NiRh5", "space_group": "Immm", "property": "plasma frequency and Fermi velocity", "method": {"name": "r²SCAN", "program": "The DFT code and BoltzTraP2 26.3.1", "known_error": "In our tests on 28 metals, its plasma frequencies missed the measured ones by 13% in the median and were mostly too high, most of all in the magnets Fe and FeSn, at 1.7 and 2.6 times the measured."}, "notes": ["BoltzTraP2 interpolated the bands from 12237 irreducible k-points. The sums over the Fermi surface are at 300 K, without spin–orbit coupling, averaged over magnetic domains. The plasma frequency is Drude's, unscreened. All electrons are taken to have one mean free path λ, which isn't calculated. Correlations that make electrons heavier are left out.", "These are the figures of the magnetic order that is given, and can change much with that order.", "The remaining notes are on the crystal's structure and ground state.", "r²SCAN can give a metal moments that are too large, or that the real one lacks, and can choose the wrong order."], "caution": "The crystal's structure or ground state is in some doubt; see the notes after the results.", "structure": {"cell": {"a": 3.8, "b": 7.274, "c": 11.476}, "sites": [["V", "4g", 0, 0.2469, 0], ["V", "8l", 0, 0.2512, 0.338], ["Ni", "2b", 0, 0.5, 0.5], ["Rh", "2c", 0.5, 0.5, 0], ["Rh", "4i", 0, 0, 0.1601], ["Rh", "4j", 0.5, 0, 0.3305]], "relaxed_in": "r²SCAN", "starting_structure": "a calculated one from the Alexandria database"}, "values": {"plasma_frequency_eV": 3.48, "rms_fermi_velocity_1e5_m_per_s": 2.87, "resistivity_times_mean_free_path_1e-16_ohm_m2": 13.2, "lowest_plasma_frequency_eV": 3.35, "highest_plasma_frequency_eV": 3.61, "resistivity_times_mean_free_path_along_best_axis_1e-16_ohm_m2": 12.4, "resistivity_times_mean_free_path_along_worst_axis_1e-16_ohm_m2": 15.1}, "ground_state": {"method": "r²SCAN", "program": "dft", "energy_above_hull_meV_per_atom": 35, "magnetic_order": "antiferromagnetic", "kind_of_order_is_decided_in_this_method": false}, "notes_on_the_results": {"notes": ["The plasma frequency is 3.61 eV along a, 3.47 along b and 3.35 along c, with a root mean square of 3.48. On their own k-mesh, these sums have 0.74 states per eV and atom at the Fermi level.", "The resistivity times λ is 12.4 × 10⁻¹⁶ Ω m² along a, 12.4 along b and 15.1 along c, with a harmonic mean of 13.2.", "The remaining notes are on the crystal's structure and ground state.", "The magnetic order is undecided, since the lowest states are too close to rank with confidence.", "In its magnetic order, a distortion shifts atoms by up to 0.02 Å, which is averaged out in the structure that is given."]}, "run_times": {"this_property": ["r²SCAN single point with band energies, 84 runs (24 atoms, 360 k-points, spin-polarised): from 1.9 min (bands at 77 k-points) to 4.7 min (bands at 261 k-points) on 16 vCPUs, summing to 4.3 h.", "BoltzTraP2, band interpolation and Boltzmann transport, 4 runs (24 atoms, 32 bands): from 6 s (77 irreducible k-points) to 24 s (1,530 irreducible k-points) on 4 vCPUs (AMD EPYC), summing to 48 s.", "BoltzTraP2, band interpolation and Boltzmann transport, 2 runs (24 atoms, 32 bands): 99 s (4,354 irreducible k-points) and 11 min (12,237 irreducible k-points) on 32 vCPUs (AMD EPYC).", "Together these used 75 vCPU-hours."]}}